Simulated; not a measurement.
{"step": "RhO(chd)* → RhO* + chd*", "abbreviations": {"chd": "1,3-cyclohexadiene, C6H8"}, "face": "Rh(111)", "about": "Part of a network of reactions for the thermal atomic layer deposition of Rh on itself. The slab was cut from the crystal at rev-vdW-DF2's lattice (a = 3.811 Å), and is 6.6 Å thick, with its lowest 50% of atoms held. In rev-vdW-DF2's tests of this slab with Cl, CO and an adatom, a finer k-mesh than the energies' moved an energy of adsorption by up to 0.01 eV (0.6%), a wider cell (where the site was the same) by 0.04 eV (2.1%), and more held layers by 0.06 eV (3.0%), where the percentages are of those energies' mean size. The clean slab has no moment in rev-vdW-DF2, but r²SCAN+rVV10 has a magnetic state that is 3 meV an atom lower, which isn't used.", "method": "Plane-wave PAW DFT in our DFT code. rev-vdW-DF2 made the structures and vibrations, from starts that learned potentials proposed, and r²SCAN+rVV10, optB88-vdW and RPBE are single points on those structures. optB88-vdW is close kin to rev-vdW-DF2, so their agreement shows little, and RPBE has no dispersion, so it binds large fragments too weakly. A star marks what is adsorbed. Each fragment is alone in its cell on a clean face, where a film that grows is crowded and rough. Energies are electronic, with no zero-point energy unless they say so. The slab is Rh64, with its lowest 32 atoms held, in a cell of 1.01 nm² by 25 Å, with a dipole correction. Its k-mesh is 2×2 shifted for structures and 3×3 shifted for energies, which are extrapolated from a Gaussian smearing of 0.2 eV. Each energy had a search for lower electronic states. rev-vdW-DF2's also tested for a magnet, and the other methods have spin only where it found one. Wavenumbers are with the slab held still, so by the reduced mass the stretch of a bond to one of its atoms is too low, by up to about half where that atom is much the lighter. Reactants and products are each at their lowest found, and apart, from runs that aren't among those timed here. Atoms count as bonded within 1.22 times the sum of their covalent radii plus 0.1 Å, and hollows of different stacking aren't told apart.", "search": "The learned potential PET-MAD began 64 scans, and refined the lowest. Another learned potential climbed from 32 copies of the lowest tops. DFT tried 2 of the lowest paths, and a lower one may exist. Moves between sites and conformers are taken to be faster than the step. One calculator jumped between all these structures, which is the likely cause of any warning on its trajectory's energy.", "known_errors": ["Against 15 barriers of small molecules on Ru, Rh, Ir and NiAl, derived from measurements (three are those of functionals that match molecular beams, one of them RPBE), the mean absolute error was 0.41 eV (46% of the mean size) in rev-vdW-DF2, 0.50 (55%) in r²SCAN+rVV10, 0.35 (39%) in optB88-vdW and 0.16 (18%) in RPBE. On average rev-vdW-DF2 put the 7 from the gas 0.56 eV (77%) too low, the 5 splittings on the surface 0.29 eV (31%) too low and the 3 recombinations 0.28 eV (22%) too high. In rev-vdW-DF2, 29 differences between them of over 0.2 eV (0.87 on average) were 58% off, and 86% had the right sign. So rev-vdW-DF2 missed our pass mark (0.2 eV and 25%, with differences under 50% off and 85% right in sign). RPBE met it. Trends between faces are barely tested. No measured case had a halogen, a precursor or a large ligand, or was on Mo or a silicide.", "In all 26 whole reactions that were checked against tabulated enthalpies (of metal halides, carbonyls and RuO₄), all four methods put the way from the gaseous precursor to the film too far uphill, by a mean 1.6 to 1.9 eV a molecule (47% to 57% of the mean size). Their spread doesn't show this error, and how it's shared among the steps is unknown.", "A random 162 steps were searched again on PET-MAD alone, about three times as hard and from another seed. In rev-vdW-DF2 its top was over 0.1 eV lower (about 14% of a typical barrier) in 24, and that much higher in 11. Only 10 of the lower ones were converged saddles that lead to the products, and those were at most 0.5 eV lower.", "As a test of the program alone, VASP made r²SCAN+rVV10 single points on the same structures for 1099 steps of smaller fragments without spin. Its barriers differed from our DFT code's by a mean 0.004 eV (0.6% of their mean size), and by at most 0.03."], "outcome": "The top is a saddle that was converged on DFT's forces, with a negative curvature along its mode. DFT relaxations from its two sides gave the structures before and after it. Those could stop at 0.05 eV/Å, so either may be a shelf and no true minimum. It's the highest point of a path of several stages, not all of which DFT followed. The reactants are still whole on both sides of this saddle, so it only changes how they're bound. A further search went on from there towards the products, and its top lies 0.22 eV lower in rev-vdW-DF2.", "top_above_the_reactants_eV": {"rev-vdW-DF2": 0.83, "r²SCAN+rVV10": 0.81, "optB88-vdW": 0.85, "RPBE": 1.25, "range": "0.44 eV, 47% of their mean size (0.04 eV without RPBE)"}, "reaction_energy_eV": {"rev-vdW-DF2": 0.25, "r²SCAN+rVV10": 0.21, "optB88-vdW": 0.3, "RPBE": 0.72, "range": "0.51 eV, 138% of their mean size (0.09 eV without RPBE)", "signs": "agree"}, "rates": {"about": "By transition-state theory, at kT/h over the highest in free energy of the top and the two sides, with no tunnelling, diffusion or count of equivalent paths. Where two fragments meet, a constant is per site, and is to be multiplied by both coverages. The adsorbate's atoms vibrate harmonically on a rigid slab, with imaginary modes and those under 50 cm⁻¹ raised to that, which understates the entropy of what is loosely bound.", "°C": [200, 300, 400], "forward": {"rev-vdW-DF2_zero_point_change_to_the_top_eV": -0.07, "rev-vdW-DF2_prefactor_over_the_top_at_300_°C_per_s": "3.9e+11", "log10_rate_constant_per_s": {"rev-vdW-DF2": [3.5, 4.9, 5.9], "r²SCAN+rVV10": [3.7, 5.1, 6.1], "optB88-vdW": [3.3, 4.7, 5.8], "RPBE": [-0.9, 1.3, 2.8], "range": [4.6, 3.8, 3.3], "range_without_RPBE": [0.4, 0.4, 0.3]}}, "backward": {"rev-vdW-DF2_zero_point_change_to_the_top_eV": -0.02, "rev-vdW-DF2_prefactor_over_the_top_at_300_°C_per_s": "2.2e+12", "log10_rate_constant_per_s": {"rev-vdW-DF2": [6.5, 7.5, 8.2], "r²SCAN+rVV10": [6.2, 7.2, 8.0], "optB88-vdW": [6.7, 7.7, 8.4], "RPBE": [7.0, 7.9, 8.6], "range": [0.8, 0.7, 0.6], "range_without_RPBE": [0.5, 0.5, 0.4]}}}, "in_rev-vdW-DF2": {"apart": {"RhO(chd)*": "Rh to 3 Rh; O to 2 Rh", "RhO*": "Rh to 3 Rh; O to 2 Rh", "chd*": "C to 1 Rh (×4)"}, "along_the_path": {"before": {"eV_against_the_top_on_the_structures_mesh": -0.5, "parting_Rh1–C2_Å": 2.07, "bonded": "Rh to 3 Rh; C to 1 Rh; O to 2 Rh"}, "top": {"eV_against_the_top_on_the_structures_mesh": 0.0, "parting_Rh1–C2_Å": 2.05, "bonded": "Rh to 3 Rh; C to 1 Rh; H to 1 Rh; O to 2 Rh"}, "after": {"eV_against_the_top_on_the_structures_mesh": -0.32, "parting_Rh1–C2_Å": 2.07, "bonded": "Rh to 3 Rh; C to 1 Rh (×2); H to 1 Rh; O to 2 Rh"}}, "at_the_top": {"bonds_to_the_slab_Å": {"Rh1–Rh(s)": [2.54, 2.58, 2.61], "C6–Rh(s)": [2.15], "H13–Rh(s)": [1.9], "O16–Rh(s)": [2.03, 2.05]}, "own_bonds_Å": {"Rh1–C2": 2.05, "Rh1–C4": 2.18, "C2–C4": 1.43, "C4–C6": 1.49, "C6–C8": 1.53, "C8–C11": 1.53, "C2–C14": 1.44, "C11–C14": 1.51, "Rh1–O16": 1.94}, "bader_charge_e": -0.5, "bader_charges_e": {"Rh1": 0.42, "C2": -0.12, "C4": -0.08, "C6": -0.08, "C8": 0.04, "C11": 0.03, "C14": -0.08, "O16": -0.8}, "work_function_eV": {"clean": 5.43, "with_it": 4.24}, "d_band_centre_of_the_bonded_atoms_when_clean_eV": -1.77, "largest_move_of_a_slab_atom_Å": 0.23, "wavenumbers_cm-1": "118i 85 89 100 143 177 185 252 266 321 353 403 487 495 511 532 613 713 757 783 815 829 872 886 906 941 991 1015 1048 1078 1096 1150 1204 1268 1275 1311 1350 1374 1402 1419 2475 2842 2869 2880 2936 2998 3040 3067", "structure_Å": "Rh1 0.00 0.00 2.05; C2 0.86 -1.13 3.52; H3 0.79 -0.46 4.39; C4 -0.24 -1.92 3.05; H5 -1.21 -1.86 3.56; C6 0.07 -3.18 2.31; H7 -0.76 -3.90 2.42; C8 1.37 -3.76 2.85; H9 1.22 -3.99 3.93; H10 1.63 -4.72 2.37; C11 2.53 -2.77 2.73; H12 3.25 -2.93 3.56; H13 3.23 -2.99 1.86; C14 2.10 -1.32 2.82; H15 2.90 -0.59 2.98; O16 -1.10 1.54 1.60; Rh(s) 1.64 -0.78 0.21; Rh(s) 0.24 1.66 0.05; Rh(s) -1.19 -0.81 -0.04; Rh(s) 0.19 -3.08 0.16; Rh(s) 2.93 -3.07 -0.01; Rh(s) -2.47 1.59 0.11"}}, "run_times": ["a search for a fragment's poses with the learned potential PET-MAD (80 atoms): 1,421 s on 16 vCPUs (Intel Xeon).", "a search for a step's saddles with the learned potential PET-MAD, 2 runs (80 atoms): 2,593 to 3,386 s each on 16 vCPUs (Intel Xeon).", "rev-vdW-DF2 search for a saddle and its ends in our DFT code, with the learned potential PET-MAD choosing the steps, 2 runs (80 atoms): 644 to 740 s each on 16 vCPUs (AMD EPYC).", "rev-vdW-DF2 relaxation of a slab in our DFT code (64 atoms): 27 s on 16 vCPUs (AMD EPYC).", "rev-vdW-DF2 single point on a slab in our DFT code, with a search for lower electronic states, 3 runs (64 to 80 atoms): 18 to 633 s each on 16 vCPUs (AMD EPYC, Intel Xeon).", "r²SCAN+rVV10 single point on a slab in our DFT code, with a search for lower electronic states, 2 runs (64 to 80 atoms): 101 to 243 s each on 16 vCPUs (AMD EPYC, Intel Xeon).", "optB88-vdW single point on a slab in our DFT code, with a search for lower electronic states, 2 runs (64 to 80 atoms): 40 to 74 s each on 16 vCPUs (AMD EPYC, Intel Xeon).", "RPBE single point on a slab in our DFT code, with a search for lower electronic states, 2 runs (64 to 80 atoms): 29 to 143 s each on 16 vCPUs (AMD EPYC, Intel Xeon).", "searches for saddles and their ends with a learned potential, and not DFT (80 atoms): 18 s on one shared H100.", "rev-vdW-DF2 force constants of an adsorbate by finite differences in our DFT code, 3 runs (80 atoms): 541 to 1,138 s each on 16 vCPUs (AMD EPYC, Intel Xeon)."]}